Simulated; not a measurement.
{"formula": "Tl2BaMnBr6", "space_group": "P2_1/c", "property": "magnetic ground state among collinear orders", "method": {"name": "r²SCAN+U+rVV10 (U = 1.7 eV on Mn)", "program": "dft", "known_error": "On oxides and halides with a U in our tests, it told rightly whether a magnet has a net moment or is an antiferromagnet in 158 of 184, missed measured ordered moments by 0.3 μB on average, and gave an order to 10 of 11 that really have none. Its competing phases and elements may have used any of our builds. Put on one zero, their energies agreed within 0.13 meV per atom in nine of ten, but about one magnetic run in fifty ended in another state."}, "notes": ["The moments are spins alone, and a site's is that within a sphere whose radius is about 0.4 of its atom's shortest bond.", "The values with spin–orbit coupling rest on a further run, with no atom moved and the spins started along c. All the others leave it out.", "In our tests on five chlorides and bromides, the gap in r²SCAN with a U was up to 1.5 eV too narrow.", "With spin–orbit coupling a gap in r²SCAN+U+rVV10 is usually too narrow, so it needn't be nearer the real one than the gap without."], "caution": "Some of these results are doubtful; see the notes after them.", "values": {"magnetic_order": "antiferromagnetic", "kind_of_order_is_decided_in_this_method": false, "net_moment_μB_per_formula_unit": 0.0, "site_moments_μB": {"Mn": [4.56, -4.56]}, "with_spin_orbit": {"sizes_of_spin_moments_μB": {"Mn": 4.56}}, "without_it_on_the_same_k_points": {"sizes_of_spin_moments_μB": {"Mn": 4.56}}, "list_of_orders": [{"order": "the ground state's order (spins opposed in none of the Mn–Mn pairs at 7.30 Å and half at 7.75 Å)", "energy_meV_per_magnetic_atom": -0.8}, {"order": "spins opposed in all of the Mn–Mn pairs at 7.30 Å and all at 7.75 Å", "energy_meV_per_magnetic_atom": -0.4}, {"order": "spins opposed in all of the Mn–Mn pairs at 7.30 Å and none at 7.75 Å", "energy_meV_per_magnetic_atom": -0.4}, {"order": "spins opposed in none of the Mn–Mn pairs at 7.30 Å and all at 7.75 Å", "energy_meV_per_magnetic_atom": -0.3}, {"order": "parallel spins", "energy_meV_per_magnetic_atom": 0}]}, "structure": {"cell": {"a": 7.304, "b": 8.301, "c": 13.349, "beta": 124.42}, "sites": [["Tl", "4e", 0.2902, 0.0924, 0.749], ["Ba", "2a", 0, 0, 0], ["Mn", "2d", 0.5, 0, 0.5], ["Br", "4e", 0.1433, 0.0413, 0.2714], ["Br", "4e", 0.2396, 0.6606, 0.0497], ["Br", "4e", 0.4158, 0.2121, 0.0633]], "relaxed_in": "r²SCAN+U+rVV10 (U = 1.7 eV on Mn)", "starting_structure": "a calculated one from the Alexandria database"}, "ground_state": {"method": "r²SCAN+U+rVV10", "program": "dft", "energy_above_hull_meV_per_atom": 65}, "notes_on_the_results": {"notes": ["By their coarse meshes of k-points, the list's energies can be several meV off.", "The magnetic order is undecided, since the lowest states are too close to rank with confidence. One of them has a net moment of 5.0 μB per formula unit, and the values are for another. Spins are parallel out to 7.30 Å, and opposed in half of the Mn–Mn pairs at 7.75 Å and in half at 7.86 Å. The spins form alternating (011) layers, 6.6 Å apart. With its spins parallel, the net moment is 5.00 μB per formula unit, which counts the spin outside the spheres too. The spins lie 7.3 Å or more apart and hardly couple, so they would be paramagnetic at all but the lowest temperatures.", "This is the lowest state found from 11 collinear starts. The list's distances and energies, per Mn, are from rougher runs with fewer k-points, on the structure relaxed from parallel spins. With the full k-points, and relaxed only where that promised a gain, this state lies 0.4 meV per Mn below parallel spins. Relaxing this order promised next to no gain, so its structure is the one to which the parallel start relaxed. The gap depends on the order: in r²SCAN+U+rVV10 and on the same k-points, another state, with a net moment of 5.0 μB per formula unit, has a gap that is 0.18 eV narrower. The list leaves out further states, from −0.2 up.", "The ground state's band edges weren't searched for again with spin–orbit coupling, so its gap with that may be too wide."]}}